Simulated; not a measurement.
{"formula": "AgTaO(SeO3)2", "space_group": "Cmcm", "property": "electronic permittivity and Born charges", "method": {"name": "HSE06 perturbation theory, with the ions held, on the structure from r²SCAN+rVV10", "program": "dft", "known_error": "In our tests of HSE06 on 19 crystals without moments, the electronic permittivity was typically 2% from the measured one, and at worst 35% too low."}, "notes": ["Those differ slightly, which adds to the error of any difference between the runs, and can by itself fail a check.", "The indices and the reflectance, at normal incidence, hold well below the gap and above the vibrations, and the polarisability is by Clausius and Mossotti's relation. A single permittivity is a mean over directions, and the single index and the reflectance follow from the mean electronic permittivity. The principal indices are listed lowest first, and the birefringence is their spread.", "Tensors have x along a and y in the plane of a and b, and a Born tensor is that of the atom at its site's listed position, with a row for each direction of the field. An element's sites are numbered in the structure's order.", "The structure's stability wasn't tested in HSE06.", "The values leave out spin–orbit coupling.", "The remaining notes are on the crystal's structure and ground state.", "r²SCAN+rVV10 puts Cu's and Ag's filled d levels too high, so such a compound's gap is typically 0.8 to 1.5 eV too narrow, and can close.", "With spin–orbit coupling a gap in r²SCAN+rVV10 is usually too narrow, so it needn't be nearer the real one than the gap without."], "caution": "Some of these results are doubtful; see the notes after them.", "values": {"electronic_permittivity": 4.04, "refractive_index": 2.01, "principal_refractive_indices": [1.882, 2.015, 2.124], "birefringence": 0.242, "reflectance_below_the_gap": 0.113, "electronic_polarisability_Å3_per_formula_unit": 18.1, "electronic_permittivity_tensor": [[3.54, 0, 0], [0, 4.06, 0], [0, 0, 4.51]], "born_charges_e": [{"site": "Ag", "mean": 1.29, "tensor": [[1.29, 0, 0], [0, 1.16, 0.73], [0, 0.28, 1.43]]}, {"site": "Ta", "mean": 7.61, "tensor": [[6.35, 0, 0], [0, 6.81, -0.69], [0, -1.16, 9.67]]}, {"site": "Se", "mean": 3.5, "tensor": [[2.64, -0.32, 0], [-0.25, 3.92, 0], [0, 0, 3.94]]}, {"site": "O1", "mean": -3.11, "tensor": [[-1.26, 0, 0], [0, -1.46, 0], [0, 0, -6.61]]}, {"site": "O2", "mean": -1.58, "tensor": [[-1.22, 0.16, 0], [-0.8, -2.45, 0], [0, 0, -1.05]]}, {"site": "O3", "mean": -2.41, "tensor": [[-2.3, 1.09, -0.48], [1.51, -2.36, 0.9], [-1.38, 1.25, -2.57]]}]}, "structure": {"cell": {"a": 10.675, "b": 7.766, "c": 7.28}, "sites": [["Ag", "4a", 0, 0, 0], ["Ta", "4b", 0, 0.5, 0], ["Se", "8g", 0.2128, 0.2368, 0.25], ["O", "4c", 0, 0.5838, 0.25], ["O", "8g", 0.1469, 0.0425, 0.25], ["O", "16h", 0.1317, 0.3291, 0.0656]], "relaxed_in": "r²SCAN+rVV10", "starting_structure": "a measured one from the Crystallography Open Database"}, "ground_state": {"method": "r²SCAN+rVV10", "program": "dft", "energy_above_hull_meV_per_atom": 0, "magnetic_order": "none"}, "notes_on_the_results": {"notes": ["The field's k-mesh was a little too coarse. So HSE06's response is corrected by two thirds of the change that r²SCAN shows from that mesh to a converged one, since HSE06's electronic permittivity changed by about that share in our tests. Uncorrected, the mean electronic permittivity is 4.00.", "Light that passes straight through the layers has indices of 2.015 and 2.124, which differ by 0.109."]}, "run_times": {"this_property": ["HSE06 single point (22 atoms, 16 k-points): 26 s on 16 vCPUs (AMD EPYC).", "HSE06 DFPT permittivity and Born charges with their ground state (22 atoms, 16 k-points): 14 min on 16 vCPUs (AMD EPYC).", "r²SCAN DFPT permittivity and Born charges with their ground state (22 atoms, 16 k-points): 85 s on 16 vCPUs (AMD EPYC).", "r²SCAN DFPT permittivity and Born charges with their ground state (22 atoms, 48 k-points, further k-points of its own for the field's response): 30 s on 16 vCPUs (AMD EPYC).", "Together these used 4.3 vCPU-hours."]}}